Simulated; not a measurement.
{"formula": "RbSrIrH6", "space_group": "F-43m", "property": "spin–orbit splittings at the band edges", "method": {"name": "r²SCAN with spin–orbit coupling", "program": "dft", "known_error": "In our tests on 11 semiconductors with no atom heavier than tellurium, r²SCAN's split-off energies were typically 5% under the measured ones (in Carrier and Wei, arXiv:cond-mat/0403409), while its gaps are usually too narrow, and its spin splittings have had only one test against measurement (Sakano et al., arXiv:1205.3005)."}, "notes": ["The bands, and so the gap, were made self-consistent with spin–orbit coupling, with no atom moved.", "The remaining notes are on the crystal's structure and ground state.", "The gap in r²SCAN is typically 20 to 30% too narrow, by our tests.", "With spin–orbit coupling a gap in r²SCAN is usually too narrow, so it needn't be nearer the real one than the gap without."], "structure": {"cell": {"a": 7.922}, "sites": [["Rb", "4a", 0, 0, 0], ["Sr", "4b", 0.5, 0.5, 0.5], ["Ir", "4c", 0.25, 0.25, 0.25], ["H", "24g", 0.0383, 0.25, 0.25]], "relaxed_in": "r²SCAN", "starting_structure": "a calculated one, made by putting other elements into a structure from the Materials Project or the Crystallography Open Database and relaxing it with the learned potential PET-OMat"}, "values": {"r²SCAN_gap_without_the_coupling_eV": 3.45, "r²SCAN_gap_with_the_coupling_eV": 3.09, "valence_top_at": "Γ", "conduction_bottom_at": "X", "valence_split_off_energy_eV": 0.59, "valence_spin_splitting_meV": 0, "valence_spin_splitting_coefficient_α_eV_Å": "under 0.05", "conduction_spin_splitting_meV": 0, "conduction_spin_splitting_coefficient_α_eV_Å": 0.09}, "ground_state": {"method": "r²SCAN", "program": "dft", "energy_above_hull_meV_per_atom": 0, "magnetic_order": "none"}, "notes_on_the_results": {"notes": ["Without the coupling, the valence edge at Γ is a threefold level. With it, the edge there is twofold, counting spins, and a fourfold level lies 588 meV lower, which is the split-off energy. The coupling has the reverse of its sign in p orbitals, so papers often give this energy a minus sign.", "Without the coupling, the conduction edge isn't a threefold level that lies clear of the other bands, so it gets no split-off energy.", "Spins at the valence edge: the band's two branches lie within 1 meV of each other. Near Γ they have no splitting that is linear in k, or one with a coefficient under 0.05 eV Å.", "Spins at the conduction edge: the band's two branches lie within 1 meV of each other. Near X they part by 2αk, with a linear coefficient α of 0.09 eV Å across [1 0 0] and next to nothing along it. The spins turn the opposite way to k as k goes round the point, in Dresselhaus's pattern. Their component along any one axis makes up at most 50% of their squared length, with each direction of k weighted by its splitting squared. The points that are equivalent to it, or nearly, have other axes, and over them all the share is 33%. Rashba's pattern makes up 0% of the spins' squared length, with the same weights."]}, "run_times": {"this_property": ["r²SCAN+SOC single point with band energies (9 atoms, 4×4×4 k-mesh, with a search for the band edges over many further k-points): 8 s on 16 vCPUs (AMD EPYC)."]}}